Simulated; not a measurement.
{"formula": "CsMoO2F3", "space_group": "Imma", "property": "band gap under pressure", "method": {"name": "r²SCAN, from cells of slightly less and more volume with the shape and atoms relaxed, at 0 K", "program": "dft", "known_error": "In our tests of r²SCAN on nine mostly stiff crystals without moments, the gap's dE/d ln V was on average 1.0 eV from the measured one and its dE/dP 7 meV per GPa, though a soft crystal's error per GPa can be many times that."}, "notes": ["The remaining notes are on the crystal's structure and ground state.", "In a wide-gap oxide of Ti, V, Nb, Ta, Mo or W, the gap in r²SCAN is typically 0 to 15% below the measured edge of absorption, by our tests."], "caution": "Some of these results are doubtful; see the notes after them.", "structure": {"cell": {"a": 5.615, "b": 6.411, "c": 14.268}, "sites": [["Cs", "4e", 0, 0.25, 0.6299], ["Mo", "4e", 0, 0.25, 0.135], ["O", "8i", 0.2355, 0.25, 0.0605], ["F", "4c", 0.25, 0.25, 0.25], ["F", "8h", 0, 0.0394, 0.8333]], "relaxed_in": "r²SCAN", "starting_structure": "a measured one from the Crystallography Open Database"}, "values": {"gap_slope_with_pressure_meV_per_GPa": 16.1, "gap_slope_with_log_volume_eV": -0.36, "least_direct_gap_slope_with_log_volume_eV": -0.41, "hydrostatic_bulk_modulus_GPa": 22.6}, "ground_state": {"method": "r²SCAN", "program": "dft", "energy_above_hull_meV_per_atom": 0, "band_gap_eV": 3.93, "magnetic_order": "none"}, "notes_on_the_results": {"notes": ["With 2% less and more volume (steps of 0.02 in ln V), and the shape and atoms relaxed, the pressure changes by +0.49 and −0.42 GPa, which is a bulk modulus of 22.6 GPa. Each 1% of volume changes a by 0.16%, b by 0.40% and c by 0.44%.", "The r²SCAN gap changes by +8 meV when squeezed and by −7 meV when stretched, so dE/d ln V is −0.36 eV and dE/dP is 16.1 meV per GPa.", "The least direct gap changes by +9 meV when squeezed and by −8 meV when stretched, so its dE/d ln V is −0.41 eV and its dE/dP is 18.2 meV per GPa.", "A slope of under 1 eV in the volume is within the method's error, so even its sign is unsure."]}, "run_times": {"this_property": ["r²SCAN relaxation in a fixed cell, 8 runs (14 atoms, 147 k-points): from 7 s (3 steps) to 21 s (6 steps) on 16 vCPUs (AMD EPYC), summing to 1.7 min.", "r²SCAN single point with band energies, 3 runs (14 atoms, 32 k-points): from 12 s (bands at 28 k-points) to 15 s (bands at 48 k-points) on 4 vCPUs (AMD EPYC), summing to 42 s.", "Together these used 31 vCPU-minutes."]}}